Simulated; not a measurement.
{"formula": "TaC", "space_group": "Fm-3m", "property": "surface energy and work function", "of": {"face": "(1 1 0)", "termination": "TaC, with TaC at 1.58 Å beneath it as cut"}, "method": {"name": "r²SCAN on a slab", "program": "dft", "known_error": "In our r²SCAN tests, work functions were 0.2 eV too low on average and up to 0.7 (37 faces of 16 crystals), and five elements' mean surface energies within 21% of measurement; compounds' are untested."}, "notes": ["The surface stress is rough: in our test on one face of a metal, it went from 0.8 to 1.9 N/m with the mesh and the thickness.", "The cut breaks 42.6 Ta–Ta (3.16 Å) and 28.4 Ta–C (2.23 Å) bonds per nm², for the two new faces together.", "The slab is bare and stoichiometric. A learned potential (PET-OMat) chose its cut and starting positions, from which r²SCAN relaxed it. A reconstruction may have been missed, and no other thickness was tried.", "The values leave out spin–orbit coupling."], "structure": {"cell": {"a": 4.462}, "sites": [["Ta", "4a", 0, 0, 0], ["C", "4b", 0.5, 0.5, 0.5]], "relaxed_in": "r²SCAN", "starting_structure": "a measured one from the Crystallography Open Database", "slab": {"atoms": 20, "thickness_A": 15.8, "surface_cell": {"a": 3.16, "b": 4.46, "gamma": 90.0}}}, "values": {"surface_energy_J_per_m2": 3.44, "work_function_eV": 3.99, "tensile_surface_stress_averaged_over_directions_N_per_m": 2.3, "outer_atoms_move_out_from_slab_middle_A": {"Ta": -0.18, "C": 0.01}}, "measured": ["Measured on TaC (phase not stated): mean surface energy 1.29 J/m² (1373 K).", "Measured on TaC (Fm-3m): work function 3.8 eV."], "ground_state": {"method": "r²SCAN", "program": "dft", "energy_above_hull_meV_per_atom": 0, "magnetic_order": "none"}, "notes_on_the_results": {"notes": ["Another cut of this face gives 2.53 J/m²."]}, "run_times": {"this_property": ["The learned potential PET-OMat, first guess at the structure, which DFT may not use (2 atoms): 9 s on 4 vCPUs (AMD EPYC).", "The learned potential PET-OMat, screening and relaxations of candidate slabs, 3 runs (at most 112 atoms): from 15 s (1 face) to 41 s (7 faces) on 16 vCPUs, summing to 79 s.", "r²SCAN relaxation in a fixed cell, 4 runs (cell with vacuum): from 12 s (14 atoms, 144 k-points, 5 steps) to 73 s (40 atoms, 54 k-points, 4 steps) on 16 vCPUs (AMD EPYC), summing to 2.8 min.", "r²SCAN single point, 5 runs: from 8 s (2 atoms, 9,720 k-points) to 29 s (4 atoms, 4,914 k-points) on 4 vCPUs (AMD EPYC), summing to 93 s.", "r²SCAN single point, 3 runs (cell with vacuum): from 13 s (20 atoms, 234 k-points) to 52 s (40 atoms, 117 k-points) on 16 vCPUs, summing to 81 s.", "Together these used 94 vCPU-minutes.", "These runs were for 4 cuts of its faces together."]}}